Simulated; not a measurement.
{"layers_of": "N(CH3)2", "formula": "C2H6N", "series": "Only the coverage changes.", "face": "IrSi(011)", "about": "Part of a network of reactions for the thermal atomic layer deposition of IrSi on itself. The slab was cut from the crystal at rev-vdW-DF2's lattice (a = 5.556, b = 3.295, c = 6.265 Å), and is 7.4 Å thick, with its lowest 50% of atoms held and Si outermost. In rev-vdW-DF2 it had the lowest surface energy, by only 1 to 3%, of 38 endings of 9 low-index faces that aren't polar, each in its smallest cell, at chemical potentials midway between those of the film's equilibria with its two neighbouring solids. In rev-vdW-DF2's tests of this slab with Cl, CO and an adatom, a finer k-mesh than the energies' moved an energy of adsorption by up to 0.03 eV (1.6%), and more held layers by 0.07 eV (4.1%), where the percentages are of those energies' mean size.", "method": "Plane-wave PAW DFT in our DFT code. rev-vdW-DF2 made the structures and vibrations, from starts that learned potentials proposed, and r²SCAN+rVV10, optB88-vdW and RPBE are single points on those structures. optB88-vdW is close kin to rev-vdW-DF2, so their agreement shows little. RPBE has no dispersion, so it binds large fragments too weakly, to the slab and to each other. A star marks what is adsorbed. Energies are electronic, with no zero-point energy unless they say so. PET-MAD ran with D3 dispersion. The slab is Ir48Si48, with its lowest 48 atoms held, in a cell of 1.57 nm² by 25 Å, with a dipole correction. Its k-mesh is 2×2 shifted for structures and 2×2 shifted for energies, which are extrapolated from a Gaussian smearing of 0.2 eV. Each energy had a search for lower electronic states. rev-vdW-DF2's also tested for a magnet, and the other methods have spin only where it found one. Each layer is the lowest that was found with every copy whole and touching the slab, and with no atom of the slab over about 1.8 Å from its site. It has to repeat with the cell, so an order that doesn't fit is missed. Copies may not come within bonding distance, of about 1.25 single bonds, except by metal, Si or B atoms, or as bare P. Nothing here tests a layer against breaking up, or against a compound of the film.", "known_errors": ["Against 9 binding energies of H, O and small molecules on Ru, Rh and Ir, derived from measurements, the mean absolute error was 0.33 eV (29% of the mean size) in rev-vdW-DF2, 0.49 (43%) in r²SCAN+rVV10, 0.33 (29%) in optB88-vdW and 0.29 (25%) in RPBE. In rev-vdW-DF2, all of them were too strong. RPBE's error is mostly that of NH₃ and two alkanes, which it binds too weakly or not at all. In rev-vdW-DF2, 7 differences between them of over 0.2 eV (0.61 on average) were 25% off, and 100% had the right sign. So rev-vdW-DF2 missed our pass mark (0.2 eV and 25%, with differences under 50% off and 85% right in sign). Trends between faces are barely tested. No measured case had a halogen, a precursor or a large ligand, or was on Mo or a compound.", "Against the 7 densest layers seen in vacuum on Ru and Rh, the mean absolute error was 0.10 of a layer (17% of the mean size) in rev-vdW-DF2, 0.14 (23%) in r²SCAN+rVV10, 0.10 (17%) in optB88-vdW and 0.08 (14%) in RPBE. Ours end where one more molecule binds by under 30 kT, partly at assumed temperatures, and Cl's and Br's were 56% and 31% too dense in rev-vdW-DF2, though slow sticking may limit the measured ones. Against 2 measured falls of binding with coverage on Ru, the mean absolute error was 0.18 eV (41% of the mean size) in rev-vdW-DF2, 0.15 (34%) in r²SCAN+rVV10, 0.18 (40%) in optB88-vdW and 0.07 (16%) in RPBE. So rev-vdW-DF2 met our pass mark (20% in the layers, and 0.2 eV and 50% in the falls). No measured case was of a large ligand, or on Mo or a compound.", "For 42 random fragments and faces, a search twice as long from another seed differed by 0.010 eV a copy on average over 216 counts (4% of their mean change with coverage), and 0.24 at worst, where no atom of the slab had moved by over 0.8 Å. Where one had, it was 0.037 eV a copy on average over 69 counts (11% of their mean change with coverage), and 0.23 at worst.", "In 54 random cases with no spin in the narrower cells, VASP's r²SCAN+rVV10 gave the changes in a copy's mean energy with coverage within 0.011 eV of this program's on average (2.4% of their mean size), and 0.05 eV at worst."], "search": "At each count the learned potential PET-MAD began 64 to 96 relaxations, of ordered and random arrangements and of changes to the lowest. Another learned potential also ranked the lowest, with short anneals. DFT relaxed up to 5 of each count, and a lower one may exist.", "reaction": "2 CH4(g) + NH3(g) → N(CH3)2* + 2.5 H2(g)", "how_to_read": "A further copy's energy is the mean for those added since the row before. Structures have z from the clean slab's highest atom, and leave out H. Distances between copies leave out H.", "clean_face_in_rev-vdW-DF2": {"sides_Å": [[13.18, 0.0], [-5.57, 11.94]], "repeats_of_its_smallest_cell": 4, "work_function_eV": 4.95, "highest_atoms_Å": "Si 3.93 8.14 -1.54; Si -0.75 11.13 -1.54; Si 8.62 5.16 -1.54; Si 0.13 2.17 -1.54; Si 5.28 11.49 -1.54; Si 6.16 2.53 -1.54; Si -3.21 8.50 -1.54; Si 1.47 5.52 -1.54; Ir 6.87 0.32 -0.82; Ir 2.18 3.30 -0.82; Ir 5.99 9.27 -0.82; Ir -2.50 6.29 -0.82; Ir 1.63 7.85 -0.82; Ir -3.06 10.84 -0.82; Ir 6.31 4.87 -0.82; Ir 11.00 1.88 -0.82; Ir 7.51 11.87 -0.60; Ir 8.39 2.92 -0.60; Ir -0.98 8.88 -0.60; Ir 3.71 5.90 -0.60; Ir 3.34 10.33 -0.60; Ir 4.22 1.38 -0.60; Ir 8.02 7.35 -0.60; Ir -0.47 4.36 -0.60; Si 1.00 10.04 0.00; Si 1.89 1.09 0.00; Si 5.69 7.06 0.00; Si 10.38 4.07 0.00; Si 9.12 0.68 0.00; Si 4.43 3.66 0.00; Si 8.24 9.63 0.00; Si -0.25 6.65 0.00"}, "layers": [{"copies": 1, "per_nm²": 0.6, "each_further_copy_eV": {"rev-vdW-DF2": 0.75, "r²SCAN+rVV10": 0.83, "optB88-vdW": 0.67, "RPBE": 1.71, "range": "1.04 eV, 105% of their mean size (0.16 eV without RPBE)", "signs": "agree"}, "in_rev-vdW-DF2": {"copies_by_their_bonds": {"N to 1 Si": 1}, "bonds_to_the_slab_Å": {"N–Si": "1.73"}, "mean_bader_charge_e": -0.67, "work_function_eV": 4.63, "largest_move_of_a_slab_atom_Å": 0.24, "structure_Å": "C 8.58 10.67 2.82; N 8.46 9.52 1.95; C 8.62 8.26 2.64"}}, {"copies": 2, "per_nm²": 1.3, "each_further_copy_eV": {"rev-vdW-DF2": 0.76, "r²SCAN+rVV10": 0.87, "optB88-vdW": 0.66, "RPBE": 1.83, "range": "1.17 eV, 114% of their mean size (0.21 eV without RPBE)", "signs": "agree"}, "mean_of_all_copies_eV": {"rev-vdW-DF2": 0.75, "r²SCAN+rVV10": 0.85, "optB88-vdW": 0.67, "RPBE": 1.77}, "in_rev-vdW-DF2": {"copies_by_their_bonds": {"N to 1 Si": 2}, "bonds_to_the_slab_Å": {"N–Si": "1.73 to 1.74"}, "to_the_nearest_other_copy_Å": "3.45", "mean_bader_charge_e": -0.69, "work_function_eV": 4.44, "largest_move_of_a_slab_atom_Å": 0.24, "structure_Å": "C 10.55 0.89 2.62; N 9.29 0.61 1.96; C 8.30 0.02 2.84; C 11.24 4.68 2.79; N 10.16 4.25 1.92; C 8.87 4.16 2.60"}}, {"copies": 3, "per_nm²": 1.9, "each_further_copy_eV": {"rev-vdW-DF2": 0.71, "r²SCAN+rVV10": 0.81, "optB88-vdW": 0.6, "RPBE": 1.74, "range": "1.14 eV, 118% of their mean size (0.21 eV without RPBE)", "signs": "agree"}, "mean_of_all_copies_eV": {"rev-vdW-DF2": 0.74, "r²SCAN+rVV10": 0.84, "optB88-vdW": 0.64, "RPBE": 1.76}, "in_rev-vdW-DF2": {"copies_by_their_bonds": {"N to 1 Si": 3}, "bonds_to_the_slab_Å": {"N–Si": "1.73 to 1.74"}, "to_the_nearest_other_copy_Å": "3.43 to 4.07", "mean_bader_charge_e": -0.7, "work_function_eV": 4.26, "largest_move_of_a_slab_atom_Å": 0.24, "structure_Å": "C 10.52 0.91 2.61; N 9.26 0.61 1.95; C 8.28 -0.01 2.83; C 4.65 4.70 2.80; N 4.69 3.55 1.93; C 4.94 2.30 2.63; C 11.16 4.69 2.79; N 10.10 4.24 1.91; C 8.80 4.16 2.56"}}, {"copies": 4, "per_nm²": 2.5, "each_further_copy_eV": {"rev-vdW-DF2": 0.72, "r²SCAN+rVV10": 0.83, "optB88-vdW": 0.6, "RPBE": 1.87, "range": "1.27 eV, 126% of their mean size (0.23 eV without RPBE)", "signs": "agree"}, "mean_of_all_copies_eV": {"rev-vdW-DF2": 0.73, "r²SCAN+rVV10": 0.84, "optB88-vdW": 0.63, "RPBE": 1.79}, "in_rev-vdW-DF2": {"copies_by_their_bonds": {"N to 1 Si": 4}, "bonds_to_the_slab_Å": {"N–Si": "1.74"}, "to_the_nearest_other_copy_Å": "3.44 to 3.49", "mean_bader_charge_e": -0.7, "work_function_eV": 4.15, "largest_move_of_a_slab_atom_Å": 0.24, "structure_Å": "C 10.55 0.88 2.58; N 9.28 0.60 1.93; C 8.32 -0.03 2.82; C 4.63 4.67 2.79; N 4.70 3.52 1.91; C 5.13 2.30 2.58; C 1.64 0.04 2.84; N 1.74 1.19 1.95; C 1.45 2.45 2.61; C 11.16 4.70 2.78; N 10.11 4.22 1.90; C 8.82 4.12 2.55"}}, {"copies": 5, "per_nm²": 3.2, "each_further_copy_eV": {"rev-vdW-DF2": 0.81, "r²SCAN+rVV10": 0.92, "optB88-vdW": 0.69, "RPBE": 1.9, "range": "1.21 eV, 112% of their mean size (0.23 eV without RPBE)", "signs": "agree"}, "mean_of_all_copies_eV": {"rev-vdW-DF2": 0.75, "r²SCAN+rVV10": 0.85, "optB88-vdW": 0.64, "RPBE": 1.81}, "in_rev-vdW-DF2": {"copies_by_their_bonds": {"N to 1 Si": 5}, "bonds_to_the_slab_Å": {"N–Si": "1.74"}, "to_the_nearest_other_copy_Å": "3.26 to 4.10", "mean_bader_charge_e": -0.71, "work_function_eV": 4.01, "largest_move_of_a_slab_atom_Å": 0.26, "structure_Å": "C 11.16 4.34 2.85; N 10.07 4.14 1.92; C 8.76 4.09 2.55; C 4.75 2.27 2.63; N 4.64 3.53 1.93; C 4.76 4.68 2.80; C 8.56 8.19 2.62; N 8.45 9.46 1.93; C 8.55 10.60 2.82; C 1.09 5.86 2.49; N 0.05 6.67 1.88; C -0.32 7.83 2.67; C 10.53 0.76 2.60; N 9.24 0.58 1.94; C 8.24 -0.02 2.80"}}, {"copies": 6, "per_nm²": 3.8, "each_further_copy_eV": {"rev-vdW-DF2": 0.88, "r²SCAN+rVV10": 0.97, "optB88-vdW": 0.72, "RPBE": 2.33, "range": "1.61 eV, 131% of their mean size (0.25 eV without RPBE)", "signs": "agree"}, "mean_of_all_copies_eV": {"rev-vdW-DF2": 0.77, "r²SCAN+rVV10": 0.87, "optB88-vdW": 0.66, "RPBE": 1.9}, "in_rev-vdW-DF2": {"copies_by_their_bonds": {"N to 1 Si": 6}, "bonds_to_the_slab_Å": {"N–Si": "1.74"}, "to_the_nearest_other_copy_Å": "3.24 to 3.50", "mean_bader_charge_e": -0.71, "work_function_eV": 3.96, "largest_move_of_a_slab_atom_Å": 0.25, "structure_Å": "C 1.43 2.28 2.66; N 1.78 1.07 1.94; C 1.76 -0.12 2.78; C 4.44 8.01 2.45; N 5.59 7.37 1.86; C 6.80 7.52 2.64; C 8.76 4.02 2.56; N 10.05 4.13 1.92; C 11.15 4.33 2.85; C 8.26 -0.07 2.80; N 9.25 0.54 1.93; C 10.53 0.74 2.58; C 1.01 6.01 2.59; N -0.05 6.71 1.90; C -0.60 7.83 2.65; C 4.42 4.51 2.85; N 4.65 3.43 1.92; C 5.14 2.22 2.55"}}, {"copies": 7, "per_nm²": 4.4, "each_further_copy_eV": {"rev-vdW-DF2": 1.23, "r²SCAN+rVV10": 1.32, "optB88-vdW": 1.03, "RPBE": 2.81, "range": "1.78 eV, 111% of their mean size (0.29 eV without RPBE)", "signs": "agree"}, "mean_of_all_copies_eV": {"rev-vdW-DF2": 0.84, "r²SCAN+rVV10": 0.94, "optB88-vdW": 0.71, "RPBE": 2.03}, "in_rev-vdW-DF2": {"copies_by_their_bonds": {"N to 1 Si": 7}, "bonds_to_the_slab_Å": {"N–Si": "1.74 to 1.75"}, "to_the_nearest_other_copy_Å": "3.21 to 3.43", "mean_bader_charge_e": -0.71, "work_function_eV": 3.89, "largest_move_of_a_slab_atom_Å": 0.24, "structure_Å": "C 0.94 5.89 2.57; N -0.19 6.49 1.91; C -1.06 7.31 2.73; C 2.70 1.43 2.82; N 1.60 1.21 1.91; C 0.32 1.14 2.57; C 4.42 4.92 2.65; N 4.73 3.73 1.88; C 5.67 2.86 2.54; C 9.46 9.87 2.69; N 8.26 9.52 1.95; C 7.26 8.88 2.78; C -0.15 10.95 2.56; N 0.81 10.07 1.93; C 1.81 9.55 2.84; C 8.77 1.32 2.86; N 9.45 0.49 1.89; C 10.38 -0.47 2.45; C 9.07 4.90 2.53; N 10.20 4.23 1.90; C 11.29 3.91 2.78"}}, {"copies": 8, "per_nm²": 5.1, "each_further_copy_eV": {"rev-vdW-DF2": 1.5, "r²SCAN+rVV10": 1.5, "optB88-vdW": 1.33, "RPBE": 3.44, "range": "2.11 eV, 109% of their mean size (0.17 eV without RPBE)", "signs": "agree"}, "mean_of_all_copies_eV": {"rev-vdW-DF2": 0.92, "r²SCAN+rVV10": 1.01, "optB88-vdW": 0.79, "RPBE": 2.2}, "in_rev-vdW-DF2": {"copies_by_their_bonds": {"N to 1 Si": 8}, "bonds_to_the_slab_Å": {"N–Si": "1.74"}, "to_the_nearest_other_copy_Å": "3.16", "mean_bader_charge_e": -0.71, "work_function_eV": 3.85, "largest_move_of_a_slab_atom_Å": 0.2, "structure_Å": "C 0.99 5.71 2.52; N -0.02 6.54 1.89; C -0.60 7.52 2.78; C 2.82 1.15 2.78; N 1.69 1.26 1.89; C 0.51 1.82 2.52; C 4.09 4.53 2.78; N 4.67 3.55 1.89; C 5.68 2.73 2.52; C 6.62 7.12 2.78; N 5.49 7.23 1.89; C 4.32 7.79 2.52; C 9.48 8.70 2.52; N 8.47 9.52 1.89; C 7.89 10.50 2.78; C -0.37 10.78 2.52; N 0.80 10.21 1.89; C 1.94 10.10 2.78; C 8.78 1.55 2.78; N 9.35 0.57 1.90; C 10.36 -0.26 2.52; C 9.00 4.81 2.52; N 10.18 4.24 1.89; C 11.31 4.13 2.78"}}, {"copies": 9, "per_nm²": 5.7, "each_further_copy_eV": {"rev-vdW-DF2": 4.26, "r²SCAN+rVV10": 4.37, "optB88-vdW": 4.27, "RPBE": 6.72, "range": "2.46 eV, 50% of their mean size (0.11 eV without RPBE)", "signs": "agree"}, "mean_of_all_copies_eV": {"rev-vdW-DF2": 1.29, "r²SCAN+rVV10": 1.38, "optB88-vdW": 1.17, "RPBE": 2.71}, "in_rev-vdW-DF2": {"copies_by_their_bonds": {"N to 1 Si": 8, "N to 2 Ir": 1}, "bonds_to_the_slab_Å": {"N–Ir": "2.10 to 2.11", "N–Si": "1.74 to 1.77"}, "to_the_nearest_other_copy_Å": "2.82 to 2.98", "mean_bader_charge_e": -0.66, "work_function_eV": 3.67, "largest_move_of_a_slab_atom_Å": 0.35, "structure_Å": "C 1.27 11.34 2.72; N 1.24 10.11 1.99; C 1.23 8.99 2.88; C 1.21 5.74 2.39; N -0.08 6.26 2.00; C -0.92 6.43 3.18; C 10.21 -0.43 2.53; N 9.43 0.61 1.90; C 8.92 1.61 2.81; C -2.56 8.76 1.90; N -2.10 9.80 0.98; C -1.60 10.84 1.88; C 0.34 1.93 2.35; N 1.63 1.41 1.96; C 2.48 1.30 3.13; C 5.87 6.02 2.83; N 5.34 7.00 1.90; C 4.48 8.00 2.50; C 7.83 8.30 2.79; N 7.89 9.49 1.99; C 7.89 10.65 2.84; C 11.13 3.71 2.74; N 10.14 4.27 1.85; C 9.01 4.95 2.45; C 3.63 4.00 2.69; N 4.62 3.39 1.83; C 5.72 2.70 2.46"}}], "denser_layers": "The search stopped once further copies bound over 3.5 eV more weakly than a lone one on PET-MAD. Beyond 8 in the cell further copies bind over 3.5 eV more weakly than a lone one in rev-vdW-DF2, so those rows are forced packings. A real layer may saturate well before that.", "whether_the_methods_agree_on_further_copies": {"margin_eV": 0.05, "on_each_member's_sign": {"agree": 9, "disagree": 0}, "on_each_pair's_order": {"agree": 26, "disagree": 1, "too_close_to_tell": 9}}, "run_times": ["a search for a fragment's layers with the learned potential PET-MAD (177 atoms): 5,671 s on 16 vCPUs (AMD EPYC).", "anneals by molecular dynamics, and relaxations with a learned potential, and not DFT, 9 runs (105 to 177 atoms): 94 to 124 s each on one shared H100.", "relaxations with a learned potential, and not DFT, 9 runs (105 to 177 atoms): 1 to 4 s each on one shared H100.", "rev-vdW-DF2 relaxation of a slab in our DFT code, 39 runs (96 to 177 atoms): 55 to 419 s each on 16 vCPUs (AMD EPYC, Intel Xeon).", "rev-vdW-DF2 single point on a slab in our DFT code, with a search for lower electronic states, 11 runs (96 to 177 atoms): 29 to 555 s each on 16 vCPUs (AMD EPYC, Intel Xeon).", "r²SCAN+rVV10 single point on a slab in our DFT code, with a search for lower electronic states, 10 runs (96 to 177 atoms): 116 to 522 s each on 16 vCPUs (AMD EPYC, Intel Xeon).", "optB88-vdW single point on a slab in our DFT code, with a search for lower electronic states, 10 runs (96 to 177 atoms): 31 to 67 s each on 16 vCPUs (AMD EPYC).", "RPBE single point on a slab in our DFT code, with a search for lower electronic states, 10 runs (96 to 177 atoms): 21 to 54 s each on 16 vCPUs (AMD EPYC, Intel Xeon)."]}